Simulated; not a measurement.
{"material": "amorphous Mg₀.₉Sr₀.₁O₀.₇₃N₀.₁₈ on GaN", "family": "amorphous insulators on GaN and silicon carbide", "design": {"channel": "GaN", "host": "Mg", "guest": "Sr", "share": 0.1, "nitrogen": 0.2}, "what": "one cell of amorphous Mg₀.₉Sr₀.₁O₀.₇₃N₀.₁₈", "formula": "Mg62Sr7N12O51", "method": "Quenched from the melt with the learned potential PET-MAD, which also gave the vibrations, and relaxed with its cell in r²SCAN (our DFT code). The gap with vibrations is from one snapshot, so its difference from the gap at rest is noisy. A gap is at Γ. It passes over one filled level for every 20 anions, and up to as many empty ones that are spread over fewer than ten atoms. The optical permittivity is from r²SCAN in VASP.", "check_against_measurements": {"summary": "Barriers for holes were compared with 18 photoemission values from three groups, mostly of simple oxides on GaN. A change of insulator within one group's values was 0.63 eV off, against 1.03 eV for predicting no change, but among the metal oxides alone it was hardly better than predicting no change. Barriers for electrons failed the same check (1.6 eV off, no better than no change), and oxynitrides, the interface's own dipole and the other properties are unchecked.", "properties": {"barrier for holes": {"bar": "missed, with an error in a change of 0.63 eV, where 0.5 was allowed and predicting no change gives 1.03", "least_change_taken_as_resolved": "0.65 eV"}}, "failed": {"barrier for electrons": "an error in a change of 1.63 eV, against a bar of 0.50 and 1.60 for predicting no change"}}, "known_limit": "Against 12 measured cases on GaN and SiC, ten of this method's conduction edges were within about 0.8 eV, as often high as low. MgO's was about 3 eV too low, and that of an oxide of Al and Ti 1.5 eV too high. So a change in the barrier for electrons between insulators was no better than predicting none.", "caveats": ["By our own rule, a cell is partly crystallised if its cations' strongest Bragg peak is over half a perfect crystal's. Glassy ones have 0.15 to 0.4 of it, and some lie between.", "The hybrid's gaps of these glasses can miss those of real films by about 2 eV either way. Silica's is 9.9 eV against a measured 8.9 (Afanas'ev and Stesmans, 2000), and MgO's barriers on GaN are 2.3 eV for holes and 0.1 for electrons, against a measured 1.2 and 2.8 (Supardan and colleagues, 2019)."], "quench_ps": 13.8, "partly_crystallised": false, "density_g_cm3": 3.073, "optical_permittivity_zz": 3.493, "gap_ev": {"r2scan": 1.867, "hse06": 2.572, "dielectric_dependent_pbe0": 3.568, "dielectric_dependent_pbe0_with_vibrations": 3.634}, "cations": {"Mg": {"anions_around": 4.161, "median_bond_angstrom": 2.031}, "Sr": {"anions_around": 5.857, "median_bond_angstrom": 2.57}}, "largest_force_left_ev_angstrom": 0.014, "structure_from_learned_potential": {"lattice_angstrom": [[11.886, 0.0, 0.0], [0.0, 11.886, 0.0], [0.0, 0.0, 11.886]], "sites_fractional": [["Mg", 0.5001, 0.3231, 0.9789], ["Mg", 0.7009, 0.9388, 0.8079], ["N", 0.5263, 0.2204, 0.1213], ["O", 0.3748, 0.5123, 0.2441], ["O", 0.2152, 0.864, 0.5226], ["O", 0.3999, 0.04, 0.2827], ["Mg", 0.4289, 0.0784, 0.5543], ["Mg", 0.6503, 0.1169, 0.0123], ["Mg", 0.4723, 0.3289, 0.6057], ["O", 0.6028, 0.4669, 0.9564], ["O", 0.5514, 0.6328, 0.4019], ["Mg", 0.1293, 0.8346, 0.2478], ["N", 0.9194, 0.0029, 0.4742], ["Mg", 0.6699, 0.7112, 0.7232], ["O", 0.9228, 0.5671, 0.1829], ["O", 0.5443, 0.6619, 0.8165], ["Mg", 0.79, 0.5861, 0.4547], ["Mg", 0.0238, 0.3791, 0.4158], ["Mg", 0.2259, 0.5866, 0.2062], ["N", 0.0049, 0.2333, 0.319], ["O", 0.9156, 0.8035, 0.0713], ["O", 0.3152, 0.3048, 0.6437], ["O", 0.4888, 0.796, 0.235], ["Mg", 0.3076, 0.4406, 0.3842], ["O", 0.1609, 0.9953, 0.2851], ["O", 0.0156, 0.8681, 0.6756], ["N", 0.7854, 0.7514, 0.8592], ["Mg", 0.2065, 0.2666, 0.0068], ["Mg", 0.5905, 0.4751, 0.3574], ["Sr", 0.4922, 0.573, 0.0959], ["Mg", 0.6759, 0.2917, 0.1766], ["Mg", 0.1361, 0.7617, 0.7227], ["Mg", 0.9868, 0.915, 0.8514], ["O", 0.2918, 0.2925, 0.3045], ["O", 0.6811, 0.9157, 0.3343], ["Mg", 0.1489, 0.0285, 0.0962], ["Mg", 0.7621, 0.3972, 0.9439], ["Mg", 0.9328, 0.689, 0.9477], ["Mg", 0.0978, 0.1506, 0.8216], ["Mg", 0.8615, 0.8014, 0.6995], ["O", 0.3474, 0.5289, 0.8225], ["Sr", 0.4384, 0.8235, 0.6379], ["Mg", 0.0211, 0.0557, 0.335], ["Mg", 0.9629, 0.0308, 0.6371], ["O", 0.1092, 0.6671, 0.5875], ["Mg", 0.9272, 0.2534, 0.1674], ["Mg", 0.1772, 0.7346, 0.9935], ["Mg", 0.8751, 0.1723, 0.4212], ["N", 0.2611, 0.7402, 0.2917], ["Mg", 0.1979, 0.2169, 0.571], ["O", 0.2795, 0.0985, 0.4807], ["Mg", 0.0413, 0.8468, 0.5057], ["Sr", 0.6861, 0.9936, 0.534], ["Sr", 0.2084, 0.4859, 0.6627], ["Mg", 0.6952, 0.2814, 0.4893], ["O", 0.7486, 0.4196, 0.777], ["O", 0.4802, 0.2931, 0.8184], ["O", 0.7774, 0.6742, 0.3165], ["O", 0.8936, 0.0093, 0.2356], ["O", 0.1891, 0.8702, 0.0861], ["O", 0.1497, 0.5795, 0.0546], ["Mg", 0.6602, 0.6364, 0.9337], ["N", 0.999, 0.7745, 0.3453], ["Mg", 0.6976, 0.4811, 0.6338], ["Mg", 0.5038, 0.1379, 0.7579], ["Mg", 0.4061, 0.6663, 0.3317], ["Mg", 0.755, 0.5688, 0.184], ["Mg", 0.4081, 0.0917, 0.1239], ["N", 0.8023, 0.6364, 0.631], ["O", 0.9934, 0.4797, 0.7138], ["Mg", 0.6357, 0.7416, 0.2951], ["Mg", 0.9719, 0.5829, 0.5892], ["O", 0.4622, 0.9362, 0.4774], ["Mg", 0.8563, 0.5444, 0.7779], ["O", 0.0968, 0.3393, 0.5513], ["Sr", 0.3141, 0.9652, 0.8909], ["N", 0.6619, 0.7009, 0.0952], ["Mg", 0.5639, 0.8559, 0.0955], ["Mg", 0.2941, 0.9388, 0.3957], ["O", 0.625, 0.0785, 0.8531], ["O", 0.6385, 0.8627, 0.6758], ["O", 0.0619, 0.7596, 0.8753], ["Mg", 0.3124, 0.2958, 0.8079], ["Mg", 0.3847, 0.6828, 0.8571], ["Mg", 0.0109, 0.5917, 0.3291], ["Mg", 0.7627, 0.8146, 0.0219], ["O", 0.7011, 0.4443, 0.474], ["O", 0.9084, 0.5122, 0.9401], ["O", 0.6486, 0.4487, 0.2109], ["Mg", 0.2125, 0.7036, 0.4612], ["Mg", 0.137, 0.3184, 0.2368], ["Sr", 0.4957, 0.2071, 0.3556], ["O", 0.8384, 0.247, 0.5621], ["Mg", 0.0138, 0.4895, 0.0766], ["O", 0.0591, 0.3288, 0.0877], ["Mg", 0.9653, 0.321, 0.6479], ["N", 0.5676, 0.1814, 0.5782], ["O", 0.1361, 0.4763, 0.3077], ["Mg", 0.2304, 0.9963, 0.6181], ["Mg", 0.4748, 0.5442, 0.5206], ["O", 0.2901, 0.7919, 0.778], ["O", 0.4676, 0.3931, 0.4386], ["O", 0.3472, 0.3795, 0.0277], ["Mg", 0.384, 0.3467, 0.179], ["N", 0.9528, 0.2453, 0.8049], ["Mg", 0.2558, 0.4949, 0.9526], ["O", 0.3467, 0.7004, 0.0165], ["Mg", 0.5125, 0.9297, 0.3271], ["Mg", 0.2562, 0.131, 0.3021], ["N", 0.0202, 0.0414, 0.9712], ["O", 0.1151, 0.0973, 0.6668], ["Mg", 0.9007, 0.727, 0.2128], ["Mg", 0.5089, 0.4835, 0.8082], ["Sr", 0.7525, 0.2127, 0.7446], ["N", 0.7896, 0.2437, 0.0509], ["O", 0.5363, 0.4778, 0.6502], ["O", 0.1751, 0.3773, 0.8706], ["O", 0.9384, 0.5134, 0.448], ["O", 0.4343, 0.9454, 0.052], ["O", 0.3231, 0.5832, 0.4856], ["O", 0.2506, 0.16, 0.8843], ["Mg", 0.9191, 0.9656, 0.0845], ["Mg", 0.8614, 0.89, 0.3596], ["O", 0.3847, 0.0213, 0.7014], ["Mg", 0.3412, 0.8203, 0.1423], ["Mg", 0.7335, 0.043, 0.2353], ["O", 0.7033, 0.9669, 0.0767], ["O", 0.2479, 0.1559, 0.1286], ["Mg", 0.915, 0.1757, 0.9498], ["O", 0.7139, 0.1919, 0.3338], ["Mg", 0.0159, 0.3949, 0.8549], ["O", 0.8468, 0.9827, 0.7508]]}, "structure_after_r2scan": {"lattice_angstrom": [[12.123, -0.205, -0.136], [-0.205, 11.381, -0.134], [-0.136, -0.134, 12.164]], "sites_fractional": [["Mg", 0.4931, 0.3127, 0.9735], ["Mg", 0.6684, 0.9426, 0.7917], ["N", 0.5319, 0.2211, 0.1156], ["O", 0.3667, 0.515, 0.2448], ["O", 0.2146, 0.87, 0.5249], ["O", 0.4094, 0.0484, 0.2831], ["Mg", 0.4297, 0.0787, 0.542], ["Mg", 0.656, 0.1182, 0.0159], ["Mg", 0.47, 0.333, 0.5884], ["O", 0.6278, 0.4399, 0.9867], ["O", 0.5541, 0.6372, 0.4004], ["Mg", 0.145, 0.8385, 0.2409], ["N", 0.9323, 0.9808, 0.4796], ["Mg", 0.6554, 0.6957, 0.7332], ["O", 0.9227, 0.595, 0.1638], ["O", 0.5462, 0.6396, 0.8456], ["Mg", 0.7849, 0.5876, 0.4572], ["Mg", 0.015, 0.3833, 0.4174], ["Mg", 0.2203, 0.5869, 0.2147], ["N", 0.9888, 0.2255, 0.3246], ["O", 0.9232, 0.8268, 0.0414], ["O", 0.3148, 0.322, 0.6337], ["O", 0.4928, 0.7807, 0.2225], ["Mg", 0.3119, 0.4404, 0.3827], ["O", 0.1592, 0.0082, 0.2721], ["O", 0.01, 0.8893, 0.7344], ["N", 0.7879, 0.7223, 0.8591], ["Mg", 0.2163, 0.26, 0.9935], ["Mg", 0.5937, 0.4746, 0.3647], ["Sr", 0.4946, 0.5676, 0.102], ["Mg", 0.6646, 0.3375, 0.1197], ["Mg", 0.1253, 0.7677, 0.7367], ["Mg", 0.0159, 0.8973, 0.9069], ["O", 0.269, 0.2981, 0.3007], ["O", 0.6642, 0.9076, 0.3351], ["Mg", 0.1554, 0.0332, 0.1016], ["Mg", 0.781, 0.3883, 0.9335], ["Mg", 0.9341, 0.6759, 0.9566], ["Mg", 0.0955, 0.1491, 0.8142], ["Mg", 0.8573, 0.8084, 0.718], ["O", 0.3422, 0.5178, 0.8142], ["Sr", 0.404, 0.8143, 0.6261], ["Mg", 0.0151, 0.0366, 0.3294], ["Mg", 0.9548, 0.0259, 0.6445], ["O", 0.0952, 0.6884, 0.5857], ["Mg", 0.9029, 0.2624, 0.1855], ["Mg", 0.1855, 0.7236, 0.9954], ["Mg", 0.8814, 0.1527, 0.4389], ["N", 0.2741, 0.7572, 0.2972], ["Mg", 0.1953, 0.2301, 0.5586], ["O", 0.2798, 0.1041, 0.4763], ["Mg", 0.0492, 0.8467, 0.5006], ["Sr", 0.6713, 0.9674, 0.536], ["Sr", 0.2071, 0.5046, 0.655], ["Mg", 0.7058, 0.2635, 0.503], ["O", 0.742, 0.424, 0.7778], ["O", 0.4728, 0.3017, 0.8153], ["O", 0.7891, 0.6937, 0.3264], ["O", 0.8879, 0.9579, 0.2377], ["O", 0.1996, 0.8683, 0.0828], ["O", 0.1529, 0.5717, 0.0658], ["Mg", 0.6694, 0.6119, 0.9447], ["N", 0.0219, 0.7763, 0.3373], ["Mg", 0.6965, 0.4782, 0.6327], ["Mg", 0.5053, 0.1493, 0.745], ["Mg", 0.4097, 0.6704, 0.3282], ["Mg", 0.7636, 0.5871, 0.1867], ["Mg", 0.4177, 0.086, 0.1247], ["N", 0.7977, 0.6418, 0.6273], ["O", 0.9901, 0.4903, 0.7129], ["Mg", 0.6392, 0.7396, 0.293], ["Mg", 0.9632, 0.5873, 0.5868], ["O", 0.4539, 0.9254, 0.4705], ["Mg", 0.8526, 0.5566, 0.7768], ["O", 0.0933, 0.354, 0.5499], ["Sr", 0.3378, 0.9752, 0.8823], ["N", 0.6733, 0.7031, 0.0963], ["Mg", 0.578, 0.8539, 0.0988], ["Mg", 0.2952, 0.9289, 0.3971], ["O", 0.6111, 0.0837, 0.8565], ["O", 0.5922, 0.8406, 0.6868], ["O", 0.0692, 0.7325, 0.8864], ["Mg", 0.3083, 0.3133, 0.7968], ["Mg", 0.3892, 0.678, 0.8591], ["Mg", 0.9919, 0.6001, 0.3186], ["Mg", 0.7663, 0.8139, 0.0062], ["O", 0.6991, 0.4326, 0.4776], ["O", 0.9157, 0.5023, 0.9399], ["O", 0.6592, 0.462, 0.2266], ["Mg", 0.201, 0.7039, 0.4485], ["Mg", 0.1177, 0.3144, 0.2416], ["Sr", 0.5361, 0.2124, 0.3328], ["O", 0.8474, 0.2354, 0.5746], ["Mg", 0.0128, 0.4875, 0.0801], ["O", 0.0373, 0.3189, 0.0969], ["Mg", 0.974, 0.3165, 0.6531], ["N", 0.5677, 0.1835, 0.5812], ["O", 0.1173, 0.4838, 0.3051], ["Mg", 0.2289, 0.0142, 0.6148], ["Mg", 0.4737, 0.5545, 0.5158], ["O", 0.2862, 0.7864, 0.7858], ["O", 0.4644, 0.3951, 0.4324], ["O", 0.3554, 0.3834, 0.025], ["Mg", 0.3597, 0.3294, 0.172], ["N", 0.9562, 0.2483, 0.812], ["Mg", 0.2641, 0.5025, 0.9589], ["O", 0.3452, 0.6799, 0.0128], ["Mg", 0.5034, 0.92, 0.3237], ["Mg", 0.2685, 0.1322, 0.3097], ["N", 0.0282, 0.0572, 0.9889], ["O", 0.1089, 0.1135, 0.6541], ["Mg", 0.9204, 0.7713, 0.1933], ["Mg", 0.4998, 0.4761, 0.7962], ["Sr", 0.765, 0.1986, 0.7514], ["N", 0.7945, 0.2455, 0.0504], ["O", 0.5375, 0.4946, 0.6445], ["O", 0.1731, 0.3793, 0.8805], ["O", 0.9294, 0.5205, 0.4416], ["O", 0.447, 0.9372, 0.0518], ["O", 0.3213, 0.5928, 0.4873], ["O", 0.2515, 0.16, 0.8663], ["Mg", 0.8992, 0.9943, 0.0817], ["Mg", 0.8628, 0.8533, 0.3756], ["O", 0.3819, 0.0273, 0.6892], ["Mg", 0.3508, 0.8153, 0.1341], ["Mg", 0.7416, 0.0257, 0.2528], ["O", 0.7153, 0.9702, 0.0755], ["O", 0.2705, 0.1624, 0.1166], ["Mg", 0.9499, 0.2114, 0.974], ["O", 0.7262, 0.156, 0.367], ["Mg", 0.0224, 0.4108, 0.8495], ["O", 0.7987, 0.9785, 0.7066]]}, "run_times": ["r²SCAN and HSE06 on the channel's crystal in our DFT code (4 atoms): 11 s on 16 vCPUs (Intel Xeon).", "melt, quench and vibrations of the glass with PET-MAD, 6 runs (132 atoms): 2,327 to 2,638 s each on 4 vCPUs (AMD EPYC).", "r²SCAN relaxation of the glass in our DFT code, 6 runs (132 atoms): 202 to 962 s each on 16 vCPUs (AMD EPYC, Intel Xeon).", "levels of the glass in our DFT code, once with HSE06 and twice with dielectric-dependent PBE0, 6 runs (132 atoms): 312 to 598 s each on 16 vCPUs (AMD EPYC, Intel Xeon).", "melt and quench of the insulator on the channel with PET-MAD, 10 runs (310 atoms): 748 to 3,201 s each on 16 vCPUs (AMD EPYC, Intel Xeon).", "r²SCAN relaxation of the stack in our DFT code, 10 runs (400 atoms): 369 to 1,045 s each on 16 vCPUs (AMD EPYC)."]}